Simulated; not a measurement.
{"formula": "CrMnIrGa", "space_group": "F-43m", "property": "Mössbauer parameters", "of": {"nucleus": "193Ir"}, "method": {"name": "r²SCAN", "program": "dft", "known_error": "In our tests its isomer shifts missed 7 measured ones by 0.12 mm/s on average, of a range of 2.5, but none was in an alloy."}, "notes": ["The parameters are for atoms at rest. They are calculated with harder PAW data than usual. Velocities are for the γ ray of 73 keV.", "The hyperfine field rests on the calculated magnetic order, leaves out its orbital and dipolar parts, which can be as large, and isn't given as a value. It has hardly been tested at this nucleus, and may be several times off.", "The isomer shift is against Ir metal, from the density at the nucleus by a straight line that is fitted to the measured shifts of 7 sites. So few sites make the known error itself unsure, and five of them are complex ions, which we calculated in salts of our own choice.", "The values leave out spin–orbit coupling.", "The remaining notes are on the crystal's structure and ground state.", "r²SCAN can give a metal moments that are too large, or that the real one lacks, and can choose the wrong order."], "structure": {"cell": {"a": 6.043}, "sites": [["Cr", "4a", 0, 0, 0], ["Mn", "4c", 0.25, 0.25, 0.25], ["Ir", "4b", 0.5, 0.5, 0.5], ["Ga", "4d", 0.75, 0.75, 0.75]], "relaxed_in": "r²SCAN", "starting_structure": "a calculated one from the Open Quantum Materials Database"}, "values": {"sites": {"Ir": {"isomer_shift_mm_per_s": 0.01, "quadrupole_splitting_mm_per_s": 0, "contact_hyperfine_field_T": null}}}, "ground_state": {"method": "r²SCAN", "program": "dft", "energy_above_hull_meV_per_atom": 0, "magnetic_order": "ferrimagnetic"}, "notes_on_the_results": {"notes": ["At Ir the calculation gives a contact hyperfine field of +38.7 T, counted as positive along the crystal's net spin moment.", "By Löwdin's projections, Ir's d orbitals hold 8.14 electrons. These counts move charge from anions to cations, so they compare only between sites with like neighbours, and to about 0.03 electron."]}, "run_times": {"this_property": ["r²SCAN single point with electric field gradients (4 atoms, 26×26×26 k-mesh, spin-polarised, 800 eV cutoff): 1.7 min on 16 vCPUs (AMD EPYC).", "r²SCAN single point with electric field gradients (4 atoms, 19×19×19 k-mesh, spin-polarised, 800 eV cutoff): 3.0 min on 4 vCPUs (AMD EPYC).", "r²SCAN single point (4 atoms, 16×16×16 k-mesh, spin-polarised): 61 s on 4 vCPUs (AMD EPYC).", "Together these used 43 vCPU-minutes."]}}